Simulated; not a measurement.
{"material": "amorphous Si₇₆P₁₆B₈ oxide", "family": "silicate glasses and oxynitrides", "design": {"base": "Si", "second": "P", "second_percent": 16, "third": "B", "third_percent": 8, "fourth": null, "fourth_percent": 0, "nitrogen": 0}, "nominal_atomic_percent": {"B": 2.63, "O": 67.11, "P": 5.26, "Si": 25.0}, "method": "One cell of this glass, which learned potentials quenched from the melt and DFT then relaxed. One cell's values scatter about the glass's. Springs kept the hot anions from pairing. So fast a quench leaves more disorder than a real glass has, and the composition may really crystallise or unmix. VASP then calculated the cells in r²SCAN+rVV10 at one k-point, without spin. A cell counts as relaxed if no force is over 0.15 eV/Å. A learned potential proposes how the ions follow a strain or a field, and directions in which it slides are pinned. That can leave one cell's modulus a fifth too high. The moduli are Voigt's averages, an upper bound. Neighbours are counted within 1.32 times the cation's usual distance to its three nearest anions, and their means are over the cations. The mean bond length averages each kind of bond's median. The formation energy is from the elements' crystals and molecules, whose runs had their own cutoff and k-meshes, with no correction. The electrons' responses are plain r²SCAN's. The spectrum is of independent electrons on a finer mesh, with the empty bands raised by HSE06's shift. Tauc's line is fitted where α is 30,000 to 200,000 per cm, and no gap is given where it ends well below the cells' lowest transitions. The index is at 633 nm, from ε∞ in a finite field, with that spectrum's dispersion.", "check_against_measurements": {"summary": "Against measurements on dense films and bulk glasses of oxides and oxynitrides, this method's mean error, and its root-mean-square error in a change, were: density 1% low and 5% (45 cases); Young's modulus 18% low and 21% (29 cases); index 1% high and 3% (34 cases); dielectric constant κ 3% low and 37% (76 cases); Tauc gap 13% low and 23% (31 cases, and 1 with no value). Over amorphous materials of all sorts, they were 1% high and 2% for 50 bond lengths, and 1% high and 13% for 53 coordination numbers. No formation energy or thermal conductivity was compared.", "properties": {"density": {"bar": "met", "least_change_taken_as_resolved": "12%"}, "Young's modulus": {"bar": "missed, with an error in a change of 21% (23% among films), against a bar of 11% and 64% for predicting no change", "least_change_taken_as_resolved": "26%"}, "refractive index": {"bar": "missed, with an error in a change of 4.1% among films, against a bar of 3.5% and 19% for predicting no change", "least_change_taken_as_resolved": "7%"}, "dielectric constant κ": {"bar": "missed, with an error in a change of 37% (45% among films), against a bar of 15% and 90% for predicting no change", "least_change_taken_as_resolved": "57%"}, "Tauc gap": {"bar": "missed, with an error in a change of 23%, against a bar of 9% and 39% for predicting no change", "least_change_taken_as_resolved": "26%"}, "mean bond length": {"bar": "missed, with an error in a change of 2.7% among films, against a bar of 2% and 22% for predicting no change", "least_change_taken_as_resolved": "4%"}, "mean coordination number": {"bar": "missed, with an error in a change of 13% (15% among films), against a bar of 10% and 69% for predicting no change", "least_change_taken_as_resolved": "17%"}}}, "atoms_in_the_cell": {"B": 3, "O": 67, "P": 5, "Si": 25}, "density_g_per_cm3": 2.203, "youngs_modulus_gpa": 58.881, "mean_coordination": 3.97, "mean_bond_length_angstrom": 1.587, "formation_energy_ev_per_atom": -2.825, "static_dielectric_constant": 3.899, "refractive_index": 1.463, "tauc_gap_ev": 8.04, "bulk_modulus_gpa": 38.48, "shear_modulus_gpa": 23.647, "electronic_dielectric_constant": 2.118, "hse06_gap_between_levels_at_gamma_ev": 6.394, "failures": [], "structure_from_the_learned_potential": {"cubic_cell_side_angstrom": 11.375, "positions_angstrom": {"B": [[2.919, 3.173, 6.238], [0.569, 7.14, 4.244], [7.036, 10.846, 8.997]], "O": [[9.608, 9.593, 10.03], [10.125, 3.028, 1.823], [3.975, 2.694, 5.518], [0.937, 10.491, 0.074], [10.113, 0.372, 11.242], [6.24, 4.028, 7.248], [0.768, 3.161, 3.469], [8.586, 2.972, 6.546], [5.794, 11.242, 9.447], [2.833, 2.909, 7.563], [8.286, 5.582, 6.931], [4.291, 6.554, 2.377], [6.884, 6.002, 8.928], [10.547, 10.022, 1.949], [1.986, 3.966, 5.646], [8.728, 7.32, 9.694], [3.105, 7.079, 9.071], [1.191, 3.42, 0.893], [7.149, 8.925, 2.926], [3.994, 10.873, 0.003], [1.647, 2.594, 9.886], [6.736, 6.825, 1.387], [1.308, 0.816, 7.86], [11.284, 4.609, 10.31], [3.651, 0.567, 4.118], [2.148, 9.948, 4.817], [1.166, 8.743, 9.527], [10.995, 3.44, 8.103], [3.527, 7.563, 5.334], [6.026, 7.442, 4.834], [0.284, 7.816, 3.079], [7.873, 8.834, 0.241], [0.579, 7.856, 5.401], [2.47, 5.034, 10.675], [3.485, 0.93, 9.216], [8.088, 0.195, 9.876], [0.396, 1.046, 1.834], [3.704, 9.638, 9.131], [10.364, 0.139, 8.708], [4.657, 6.421, 11.134], [2.599, 8.546, 0.317], [8.917, 4.433, 9.383], [7.411, 11.09, 7.671], [7.022, 9.759, 5.432], [7.098, 4.227, 4.815], [4.492, 4.914, 9.01], [8.136, 0.679, 5.367], [2.246, 8.795, 7.197], [4.991, 8.71, 1.109], [5.17, 6.459, 6.968], [5.887, 2.005, 3.897], [0.16, 10.195, 6.591], [2.863, 4.504, 3.147], [11.365, 8.04, 0.477], [9.263, 7.67, 2.051], [0.839, 5.809, 4.204], [4.653, 5.406, 4.797], [9.531, 4.88, 3.488], [10.286, 5.966, 8.387], [5.477, 4.25, 2.654], [9.602, 2.403, 4.148], [7.235, 9.327, 9.256], [7.836, 3.16, 2.568], [2.992, 10.136, 2.324], [5.535, 0.521, 5.991], [4.819, 9.643, 4.04], [10.548, 1.202, 6.287]], "P": [[8.278, 8.679, 10.13], [9.288, 3.508, 3.06], [9.536, 11.178, 9.934], [10.461, 4.509, 8.952], [4.751, 6.792, 5.513]], "Si": [[7.599, 4.231, 6.359], [3.656, 9.616, 0.951], [1.302, 9.18, 5.971], [1.321, 3.91, 10.74], [9.228, 1.828, 5.626], [5.145, 7.093, 1.118], [4.756, 1.437, 4.906], [5.717, 5.325, 8.056], [10.71, 8.37, 1.933], [11.206, 11.175, 1.014], [2.302, 1.838, 8.627], [4.295, 5.184, 3.212], [3.652, 5.88, 9.992], [3.386, 10.368, 3.874], [1.135, 8.905, 11.116], [8.524, 5.888, 8.589], [7.003, 11.211, 6.144], [4.258, 11.016, 9.772], [11.305, 0.243, 7.311], [2.58, 8.557, 8.722], [6.547, 3.423, 3.528], [7.743, 8.04, 1.712], [6.247, 8.969, 4.281], [0.335, 2.662, 2.004], [1.587, 4.393, 4.14]]}}, "structure_relaxed_by_dft": {"cubic_cell_side_angstrom": 11.392, "positions_angstrom": {"B": [[2.915, 3.181, 6.256], [0.573, 7.151, 4.24], [7.044, 10.868, 9.002]], "O": [[9.615, 9.599, 10.071], [10.138, 3.023, 1.844], [3.966, 2.689, 5.533], [0.945, 10.502, 0.081], [10.143, 0.368, 11.242], [6.248, 4.047, 7.255], [0.776, 3.16, 3.476], [8.594, 2.994, 6.557], [5.806, 11.258, 9.464], [2.83, 2.92, 7.584], [8.291, 5.613, 6.945], [4.297, 6.567, 2.391], [6.891, 6.014, 8.946], [10.554, 10.027, 1.934], [1.986, 3.978, 5.658], [8.735, 7.336, 9.688], [3.11, 7.097, 9.095], [1.174, 3.428, 0.892], [7.159, 8.914, 2.924], [4.003, 10.882, 11.389], [1.647, 2.594, 9.906], [6.74, 6.815, 1.387], [1.303, 0.831, 7.867], [11.295, 4.614, 10.322], [3.673, 0.563, 4.116], [2.173, 9.958, 4.823], [1.175, 8.772, 9.538], [10.995, 3.444, 8.128], [3.543, 7.584, 5.358], [6.036, 7.456, 4.855], [0.282, 7.829, 3.076], [7.878, 8.81, 0.231], [0.595, 7.873, 5.396], [2.464, 5.037, 10.679], [3.483, 0.924, 9.227], [8.117, 0.192, 9.874], [0.388, 1.044, 1.837], [3.717, 9.653, 9.137], [10.396, 0.096, 8.723], [4.651, 6.414, 11.161], [2.606, 8.556, 0.314], [8.93, 4.451, 9.407], [7.416, 11.098, 7.674], [7.033, 9.785, 5.424], [7.118, 4.257, 4.82], [4.493, 4.929, 9.017], [8.131, 0.703, 5.377], [2.255, 8.811, 7.207], [5.0, 8.713, 1.106], [5.186, 6.474, 6.976], [5.898, 2.026, 3.926], [0.179, 10.216, 6.591], [2.87, 4.508, 3.165], [11.386, 8.05, 0.47], [9.278, 7.669, 2.042], [0.843, 5.819, 4.196], [4.654, 5.428, 4.813], [9.548, 4.891, 3.48], [10.307, 5.967, 8.397], [5.488, 4.267, 2.672], [9.617, 2.424, 4.169], [7.251, 9.34, 9.272], [7.854, 3.166, 2.586], [3.004, 10.147, 2.321], [5.535, 0.524, 6.005], [4.834, 9.648, 4.03], [10.539, 1.194, 6.313]], "P": [[8.287, 8.687, 10.142], [9.304, 3.516, 3.073], [9.558, 11.181, 9.944], [10.469, 4.518, 8.972], [4.763, 6.809, 5.528]], "Si": [[7.611, 4.257, 6.369], [3.667, 9.626, 0.946], [1.318, 9.194, 5.974], [1.315, 3.913, 10.754], [9.234, 1.841, 5.644], [5.149, 7.095, 1.122], [4.76, 1.443, 4.919], [5.722, 5.341, 8.071], [10.725, 8.372, 1.926], [11.222, 11.187, 1.012], [2.303, 1.841, 8.644], [4.299, 5.195, 3.226], [3.65, 5.888, 10.007], [3.402, 10.379, 3.871], [1.141, 8.917, 11.13], [8.535, 5.908, 8.609], [7.006, 11.233, 6.148], [4.268, 11.034, 9.783], [11.324, 0.238, 7.322], [2.589, 8.575, 8.732], [6.562, 3.439, 3.543], [7.754, 8.027, 1.711], [6.261, 8.978, 4.281], [0.336, 2.663, 2.012], [1.584, 4.401, 4.151]]}}, "run_times": ["melt and quench on the learned potential PET-MAD-S 1.6 (with VASP's single points, to correct its pressure), 6 runs (100 to 101 atoms): 8,097 to 10,978 s each on 4 vCPUs (AMD EPYC).", "r²SCAN+rVV10 relaxation in VASP, 6 runs (100 to 101 atoms): 284 to 616 s each on 16 vCPUs (AMD EPYC, Intel Xeon).", "r²SCAN response to a field in VASP, 4 runs (100 to 101 atoms): 1,090 to 1,858 s each on 16 vCPUs (AMD EPYC).", "r²SCAN response to a field in VASP (again, by damped steps, as the Born charges had missed their sum rule), 4 runs (100 to 101 atoms): 1,343 to 3,981 s each on 16 vCPUs (AMD EPYC, Intel Xeon).", "r²SCAN+rVV10 force constants in VASP, 4 runs (100 to 101 atoms): 608 to 1,635 s each on 16 vCPUs (AMD EPYC).", "r²SCAN+rVV10 elastic constants in VASP, 6 runs (100 to 101 atoms): 763 to 1,306 s each on 16 vCPUs (AMD EPYC, Intel Xeon).", "HSE06 levels in VASP, 4 runs (100 to 101 atoms): 161 to 236 s each on 16 vCPUs (AMD EPYC).", "r²SCAN optical spectrum in VASP, 4 runs (100 to 101 atoms): 383 to 700 s each on 16 vCPUs (AMD EPYC, Intel Xeon)."]}